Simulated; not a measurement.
{"formula": "Rb2HgSnBr6", "space_group": "R-3", "property": "electric field gradients and quadrupole couplings", "method": {"name": "r²SCAN+rVV10", "program": "dft", "known_error": "These runs use's own PAW data, which differ from the ground state's."}, "notes": ["The gradients are for atoms at rest. Vzz is the tensor's principal value of largest size. A coupling is the size of eQVzz/h, for the isotope's tabulated quadrupole moment Q (Stone, IAEA, INDC(NDS)-0833, 2021).", "Spin–orbit coupling is left out, which can move the gradients at and beside Hg and Sn. In our tests it moved some heavy elements' by next to nothing, and Bi's in Bi₂Se₃ by over half.", "We haven't compared a gradient at Hg with measurement, so the known error doesn't cover it."], "caution": "The crystal's structure or ground state is in some doubt; see the notes after the results.", "values": {"sites": {"Rb": {"Vzz_1e21_V_per_m2": 1.89, "asymmetry": 0.0, "isotope": "87Rb", "quadrupole_coupling_size_MHz": 6.09, "highest_NQR_line_MHz": 3.04}, "Hg": {"Vzz_1e21_V_per_m2": 2.25, "asymmetry": 0.0, "Vzz_axis": "along c", "isotope": "201Hg", "quadrupole_coupling_size_MHz": 21.1, "highest_NQR_line_MHz": 10.5}, "Sn": {"Vzz_1e21_V_per_m2": 1.44, "asymmetry": 0.0}, "Br": {"Vzz_1e21_V_per_m2": 27.7, "asymmetry": 0.02, "isotope": "79Br", "quadrupole_coupling_size_MHz": 207, "highest_NQR_line_MHz": 103}}}, "structure": {"cell": {"a": 8.012, "c": 18.754}, "sites": [["Rb", "6c", 0, 0, 0.246], ["Hg", "3a", 0, 0, 0], ["Sn", "3b", 0, 0, 0.5], ["Br", "18f", 0.0069, 0.4335, 0.7494]], "relaxed_in": "r²SCAN+rVV10", "starting_structure": "a calculated one from the Open Quantum Materials Database"}, "ground_state": {"method": "r²SCAN+rVV10", "program": "dft", "energy_above_hull_meV_per_atom": 53, "magnetic_order": "none"}, "notes_on_the_results": {"notes": ["The remaining notes are on the crystal's structure and ground state.", "At its size, the gap in r²SCAN+rVV10 is typically 20 to 40% too narrow, by our tests, and can be under half the real one."]}, "run_times": {"this_property": ["r²SCAN+rVV10 single point with electric field gradients (10 atoms, 5×5×5 k-mesh): 12 s on 4 vCPUs (Intel Xeon)."]}}